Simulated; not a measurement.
{"formula": "Ni2Pt6Al", "space_group": "P4_2/mnm", "property": "plasma frequency and Fermi velocity", "method": {"name": "r²SCAN", "program": "The DFT code and BoltzTraP2 26.3.1", "known_error": "In our tests on 28 metals, its plasma frequencies missed the measured ones by 13% in the median and were mostly too high, most of all in the magnets Fe and FeSn, at 1.7 and 2.6 times the measured."}, "notes": ["BoltzTraP2 interpolated the bands from 3666 irreducible k-points. The sums over the Fermi surface are at 300 K, without spin–orbit coupling. The plasma frequency is Drude's, unscreened. All electrons are taken to have one mean free path λ, which isn't calculated. Correlations that make electrons heavier are left out.", "These are the figures of the magnetic order that is given, and can change much with that order.", "The remaining notes are on the crystal's structure and ground state.", "r²SCAN can give a metal moments that are too large, or that the real one lacks, and can choose the wrong order."], "structure": {"cell": {"a": 8.046, "c": 3.907}, "sites": [["Ni", "4f", 0.3212, 0.3212, 0], ["Pt", "4g", 0.3536, 0.6464, 0], ["Pt", "8i", 0.0089, 0.6764, 0], ["Al", "2a", 0, 0, 0]], "relaxed_in": "r²SCAN", "starting_structure": "a calculated one from the Alexandria database"}, "values": {"plasma_frequency_eV": 4.34, "rms_fermi_velocity_1e5_m_per_s": 3.98, "resistivity_times_mean_free_path_1e-16_ohm_m2": 11.4, "lowest_plasma_frequency_eV": 4.27, "highest_plasma_frequency_eV": 4.48, "resistivity_times_mean_free_path_along_best_axis_1e-16_ohm_m2": 10.1, "resistivity_times_mean_free_path_along_worst_axis_1e-16_ohm_m2": 12.1, "spin_polarisation_of_current_percent": -4}, "ground_state": {"method": "r²SCAN", "program": "dft", "energy_above_hull_meV_per_atom": 11, "magnetic_order": "ferromagnetic"}, "notes_on_the_results": {"notes": ["The plasma frequency is 4.27 eV in the ab plane and 4.48 along c, with a root mean square of 4.34.", "The resistivity times λ is 12.1 × 10⁻¹⁶ Ω m² in the ab plane and 10.1 along c, with a harmonic mean of 11.4.", "The mean plasma frequency is 3.01 eV for the majority spin and 3.13 eV for the minority spin, which add in squares. In these sums the two spins have 0.23 and 0.41 states per eV and atom, with root-mean-square velocities of 4.60 and 3.58 × 10⁵ m/s. With one relaxation time, the current's spin polarisation is 4%, in favour of the minority spin."]}, "run_times": {"this_property": ["r²SCAN single point with band energies, 33 runs (18 atoms, 324 k-points, spin-polarised): from 29 s (bands at 42 k-points) to 2.4 min (bands at 160 k-points) on 16 vCPUs, summing to 38 min.", "BoltzTraP2, band interpolation and Boltzmann transport, 5 runs (18 atoms): from 8 s (26 bands, 42 irreducible k-points) to 29 s (26 bands, 1,377 irreducible k-points) on 4 vCPUs (AMD EPYC), summing to 86 s.", "BoltzTraP2, band interpolation and Boltzmann transport (18 atoms, 26 bands, 3,666 irreducible k-points): 91 s on 32 vCPUs (AMD EPYC).", "Together these used 11 vCPU-hours."]}}